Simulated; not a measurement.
{"formula": "Pb2MgO2Cl2", "space_group": "C2/m", "property": "Bader charges", "method": {"name": "r²SCAN+rVV10, with Bader's analysis of the density", "program": "our DFT code", "known_error": "In our tests on over 100 crystals, our DFT code's and VASP's mean charges of an element differed by 0.01 e in the median, and by about 0.3 e at most, in perchlorates, where our DFT code's match a calculation with all the electrons."}, "notes": ["A Bader charge is not an oxidation state: in a salt it's usually smaller, and in an alloy it also counts how the atoms share the space.", "Our own script averages the atoms' charges, and gives any maximum of the density on a bond between two like atoms of a non-metal or metalloid to those atoms.", "The values leave out spin–orbit coupling.", "The remaining notes are on the crystal's structure and ground state.", "The gap in r²SCAN+rVV10 is typically 20 to 30% too narrow, by our tests.", "With spin–orbit coupling a gap in r²SCAN+rVV10 is usually too narrow, so it needn't be nearer the real one than the gap without."], "values": {"mean_charges_e": {"Pb": 1.31, "Mg": 1.74, "O": -1.34, "Cl": -0.84}, "mean_basin_volumes_Å3": {"Pb": 24.3, "Mg": 5.2, "O": 14.0, "Cl": 29.3}}, "structure": {"cell": {"a": 11.934, "b": 3.697, "c": 7.618, "beta": 123.3}, "sites": [["Pb", "4i", 0.1852, 0, 0.7598], ["Mg", "2a", 0, 0, 0], ["O", "4i", 0.1839, 0, 0.0614], ["Cl", "4i", 0.4342, 0, 0.7222]], "relaxed_in": "r²SCAN+rVV10", "starting_structure": "a calculated one from the Open Quantum Materials Database"}, "ground_state": {"method": "r²SCAN+rVV10", "program": "our DFT code", "energy_above_hull_meV_per_atom": 50, "magnetic_order": "none"}, "run_times": {"this_property": ["Our DFT code, r²SCAN+rVV10 single point with Bader charges (7 atoms, 288 k-points): 27 s on 4 vCPUs (Intel Xeon)."]}}